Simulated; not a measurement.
{"formula": "Cu3SbS4", "space_group": "Pmn2_1", "property": "point defect", "of": {"defect": "interstitial Cu"}, "method": {"name": "HSE06 supercell at one k-point, with the atoms held where r²SCAN left them after a search in PBEsol, and corrected for its size", "program": "VASP 6.6.1, with our DFT code for the band gap and the permittivities, and pydefect 0.10.1 for the correction", "known_error": "This sort of defect wasn't checked systematically, but donors' levels deeper than 0.1 eV were 0.3 eV from measured ones on average, and anion vacancies' 0.5 eV; those tests had no host whose gap r²SCAN closes."}, "notes": ["Charges from +3 to −1 were calculated, in a supercell of 64 atoms whose images lie 11.8 Å apart. There, at one mean-value k-point, away from Γ, VASP relaxed eleven defect structures with PBEsol, and then, with r²SCAN, the best at each charge that the defect held. A relaxation stops, often at its first step in the second functional, once it is predicted to gain under 4 meV more in the first or 8 meV in the second, and that gain is counted. One that runs out of steps may have up to 50 meV left. The size correction (after Kumagai and Oba) uses a static permittivity of 19 to 26 by axis, from our DFT code's perturbation theory with r²SCAN. That functional gives this crystal next to no gap, so the permittivity is a rough one, from a coarse k-mesh that avoids the points of high symmetry.", "Where Cu has a partly filled d or f shell, its levels are less sure, since its structures and spins come from semilocal functionals, and a hybrid too can misplace such a shell.", "Only its likeliest places were calculated, so a lower one may have been missed. Only the nearest neighbours are listed, so longer bonds may be left out.", "The values leave out spin–orbit coupling.", "The remaining notes are on the crystal's structure and ground state.", "A real form can lie above another if it is made at high pressure or temperature. DFT can also misrank two forms, as r²SCAN puts rutile above anatase, and hcp Co above bcc.", "r²SCAN puts Cu's and Ag's filled d levels too high, so such a compound's gap is typically 0.6 to 1.1 eV too narrow, and can close."], "caution": "Some of these results are doubtful; see the notes after them.", "values": {"host_band_gap_eV": 0.47, "stable_charges": [1, 0], "further_charges_may_be_stable": true, "transition_levels": [{"charges": "+1/0", "above_valence_band_eV": null, "below_conduction_band_eV": null}]}, "structure": {"cell": {"a": 7.551, "b": 6.544, "c": 6.266}, "sites": [["Cu", "2a", 0, 0.1664, 0], ["Cu", "4b", 0.2514, 0.3316, 0.499], ["Sb", "2a", 0, 0.8333, 0.5026], ["S", "2a", 0, 0.1802, 0.6356], ["S", "2a", 0, 0.8324, 0.1145], ["S", "4b", 0.2388, 0.3428, 0.1352]], "relaxed_in": "r²SCAN", "starting_structure": "a calculated one from the Materials Project"}, "ground_state": {"method": "r²SCAN", "program": "our DFT code", "energy_above_hull_meV_per_atom": 21, "magnetic_order": "none"}, "notes_on_the_results": {"notes": ["VASP then ran HSE06 on two of the defect's structures and on the perfect cell, with the atoms held. Those are the states that were stable in r²SCAN or might become so, with any other spin that lay lowest in PBEsol but that neither of the two could hold, and the hybrid hasn't tested any other charge. The valence-band top is the perfect cell's highest level, moved by r²SCAN's step from its k-point to the true top, and the gap of 0.5 eV is HSE06's by our DFT code.", "As the Fermi level rises through the gap, the defect's charge goes from +1 to 0. (+1/0) isn't settled: at a charge of 0, not every starting structure settled in the search for a distortion that traps its electron. It isn't known whether the defect can turn negative.", "Counting from the valence-band top, the study from r²SCAN's energies, in the same gap, has (+1/0) not settled.", "At a charge of +1, it has 3 S at 2.28 to 2.35 Å, 2 Cu at 2.55 Å and 1 Sb at 2.63 Å.", "At a charge of 0, HSE06 leaves a force of 0.9 eV/Å, net of any in the perfect cell, on an atom of a localised state that misses being stable by 0.11 eV, so that state might gain up to some tenths of an eV by relaxing.", "These further numbers aren't settled. By HSE06's own states, at +1 and 0, (+1/0) lies 0.10 eV inside the conduction band.", "In r²SCAN the crystal's bands meet or nearly do, so its step to the valence-band top is rough.", "The remaining notes are on the crystal's structure and ground state.", "Another structure of this formula, a measured one (COD 9011133) in space group I-42m, lies 7 meV per atom below the crystal."]}, "run_times": {"this_property": ["Our DFT code, r²SCAN single point (16 atoms, 36 k-points): 13 s on 4 vCPUs (AMD EPYC).", "Our DFT code, HSE06 single point with band energies, 2 runs (16 atoms, 54 k-points, bands at 4 k-points): 3.1 to 3.6 min each on 16 vCPUs (AMD EPYC).", "Our DFT code, HSE06 single point (16 atoms, 54 k-points): 1.7 min on 16 vCPUs (AMD EPYC).", "Our DFT code, r²SCAN single point with band energies (16 atoms, 64 k-points, bands at 4 k-points): 17 s on 4 vCPUs (AMD EPYC).", "Our DFT code, r²SCAN DFPT permittivity and Born charges with their ground state (16 atoms, 36 k-points): 4.6 min on 16 vCPUs (AMD EPYC).", "Our DFT code, r²SCAN DFPT Γ-point phonons with their ground state (16 atoms, 36 k-points): 47 min on 16 vCPUs (AMD EPYC).", "pydefect, finite-size charge corrections, 13 runs: 2 to 3 s each on 4 vCPUs, summing to 31 s.", "Its runs, timed or not, include those on the perfect crystal, and the semilocal search for the defect's structures."]}}